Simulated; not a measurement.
{"formula": "La3PdAl3Ge2", "space_group": "P-62m", "property": "orbital make-up of the electronic states", "method": {"name": "r²SCAN, with Löwdin's projections of the states", "program": "our DFT code", "known_error": "In our tests on 61 crystals, our DFT code and VASP agreed within 0.05 eV on a centre and 1 point on a share nine times in ten, but another choice of orbitals often changes a share by 10 to 60% of itself, and typically moves a centre by 0.1 eV, or by 0.3 for an early metal's d and 0.7 for a metal's p."}, "notes": ["Our DFT code projects the states on free atoms' orbitals, made orthogonal by Löwdin's method, and our own script averages over energy, so counts and shares are approximate.", "A shell's centre is the mean energy of the middle 80% of its filled states, over all its element's atoms, and its marks are the means around their 10% and 90% points. Its count includes its share of the bonds, so a formally empty shell has one too.", "Energies are from the Fermi level, and states are counted down to −12 eV, or −17 for La 5d, Al 3p, Ge 4s and Ge 4p. A shell may have gaps between its marks, so its centre is a mean and needn't be a level. Weight in a distant band can pull a mark far out, and the centre too.", "Densities of states are of both spins, and are converged to about 5%, except beside narrow peaks and in dips. Those at the Fermi level are averaged over about 0.1 eV, so beside a steep edge they take in its tail.", "The rest of the states lies in shells that aren't named, such as most elements' outer s, or in no orbital, as between the atoms. Most metals' empty p shells aren't projected on, so their neighbours' counts and shares take in part of that weight.", "The d shell of La is wide enough to take in part of the neighbours' states, so its weight in the filled states and at the Fermi level can be too high.", "The f shell of La is empty in the free atom, so its count is mixed in from other states, and its weight in the filled states and at the Fermi level depends much on the projection."], "structure": {"cell": {"a": 7.316, "c": 4.437}, "sites": [["La", "3f", 0.4126, 0, 0], ["Pd", "1a", 0, 0, 0], ["Al", "3g", 0.7788, 0, 0.5], ["Ge", "2d", "1/3", "2/3", 0.5]], "relaxed_in": "r²SCAN", "starting_structure": "a calculated one from the Alexandria database"}, "values": {"filled_shells": {"La 5d": {"electrons_per_atom": 2.2, "centre_eV": -2.37, "lower_mark_eV": -6.9, "upper_mark_eV": -0.3}, "La 4f": {"electrons_per_atom": 0.2, "centre_eV": -1.82, "lower_mark_eV": -4.8, "upper_mark_eV": -0.2}, "Pd 4d": {"electrons_per_atom": 9.2, "centre_eV": -3.74, "lower_mark_eV": -4.9, "upper_mark_eV": -2.7}, "Al 3p": {"electrons_per_atom": 2.0, "centre_eV": -2.85, "lower_mark_eV": -7.2, "upper_mark_eV": -0.6}, "Ge 4s": {"electrons_per_atom": 1.3, "centre_eV": -8.41, "lower_mark_eV": -9.1, "upper_mark_eV": -5.3}, "Ge 4p": {"electrons_per_atom": 2.8, "centre_eV": -2.31, "lower_mark_eV": -4.7, "upper_mark_eV": -1.0}}, "states_at_the_fermi_level_per_eV_per_atom": 0.46, "mean_states_per_eV_per_atom_in_ranges_from_the_fermi_level": {"−1.5 to 0 eV": 0.5, "−0.3 to 0 eV": 0.54, "0 to 0.3 eV": 0.48, "0 to 1.5 eV": 0.64}, "shares_at_the_fermi_level_percent": {"La 5d": 47, "Al 3p": 22, "Ge 4p": 8, "Pd 4d": 8, "La 4f": 5, "Ge 4s": 1, "the rest": 8}, "states_at_the_fermi_level_per_eV_per_atom_of_its_element": {"La 5d": 0.65, "La 4f": 0.072, "Pd 4d": 0.31, "Al 3p": 0.3, "Ge 4s": 0.029, "Ge 4p": 0.16}}, "ground_state": {"method": "r²SCAN", "program": "our DFT code", "energy_above_hull_meV_per_atom": 51, "magnetic_order": "none"}, "notes_on_the_results": {"notes": ["Within 1.5 eV of the Fermi level the density of states, per eV and atom and averaged over about 0.1 eV, is highest (1.35) at +1.25 eV. Within 1.5 eV of the Fermi level it is lowest (0.26) at −0.50 eV."]}, "run_times": {"this_property": ["Our DFT code, r²SCAN single point with density of states (9 atoms, 288 k-points, 1,815-point k-mesh for the density of states): 26 s on 16 vCPUs (AMD EPYC)."]}}